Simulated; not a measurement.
{"formula": "Ta0.733Ni0.267B", "space_group": "Cmcm", "property": "random alloy", "of": {"alloy": "Ta1-xNixB", "x": 0.267}, "method": {"name": "r²SCAN on a special quasirandom cell of 60 atoms, at 0 K and without the entropy of mixing", "program": "The DFT code, and icet 4.0 for the arrangement", "known_error": "We have no test on such alloys, and in our tests on eight alloys of two metals, the mixing energy missed the measured or fitted one by 17 meV per atom on average, and by 48 in Cu–Au."}, "notes": ["Neither end member was found to have moments, and the cell was calculated without spin."], "values": {"mixing_energy_meV_per_atom": 153.7, "interaction_parameter_eV_per_shared_site": 1.572, "formation_energy_eV_per_atom": -0.56, "density_g_per_cm3": 12.44, "volume_Å3_per_atom": 10.62, "volume_above_vegards_law_percent": 3.4}, "structure": {"cell": {"a": 3.237, "b": 8.576, "c": 3.061}, "sites": [[{"Ta": 0.733, "Ni": 0.267}, "4c", 0, 0.1423, 0.25], ["B", "4c", 0, 0.4421, 0.25]], "relaxed_in": "r²SCAN", "starting_structure": "one between the relaxed TaB and NiB, both begun in the structure of TaB, which is a measured one from the Crystallography Open Database"}, "ground_state": {"method": "r²SCAN", "program": "dft", "energy_above_hull_meV_per_atom": 212}, "notes_on_the_results": {"notes": ["Among measured and predicted phases the hull is of TaNiB2 (Pnma) and TaB (Cmcm), and lies 58 meV per atom below the end members in this structure, from which the mixing energy is taken.", "The mixing energy takes the end members on the cell's own k-points, and would be 153.7 meV per atom with them on their usual meshes. In our tests on small cells of metals, the k-points left errors of up to 4 meV per atom in the mixing energy.", "The structure is the supercell's average, in TaB's symmetry, and the atoms lie up to 0.21 Å from its sites. A learned potential took the relaxation's first steps, and DFT finished it.", "The formation energy is relative to ferromagnetic fcc Ni, bcc Ta and α-rhombohedral B."]}, "run_times": {"this_property": ["r²SCAN single point, 5 runs (4 atoms): from 4 s (200 k-points, spin-polarised) to 23 s (2,250 k-points) on 4 vCPUs, summing to 49 s.", "r²SCAN relaxation, 2 runs (4 atoms): 5 s (864 k-points, 4 steps) and 60 s (4,480 k-points, 6 steps) on 4 vCPUs.", "r²SCAN single point with band energies (4 atoms, 972 k-points, bands at 704 k-points): 10 s on 4 vCPUs (Intel Xeon 6975P-C).", "r²SCAN single point with density of states (4 atoms, 4,000 k-points): 9 s on 4 vCPUs (AMD EPYC).", "r²SCAN+SOC single point with density of states (4 atoms, 4,000 k-points): 45 s on 4 vCPUs (Intel Xeon 6975P-C).", "The learned potential PET-OMat, first guess at the structure, which DFT may not use (4 atoms): 8 s on 4 vCPUs (AMD EPYC).", "r²SCAN single point, 6 runs (4 atoms): from 6 s (420 k-points, spin-polarised) to 37 s (2,250 k-points) on 4 vCPUs (Intel Xeon), summing to 78 s.", "r²SCAN single point (60 atoms, 150 k-points): 4.0 min on 16 vCPUs (Intel Xeon).", "r²SCAN relaxation, 3 runs (4 atoms): from 8 s (480 k-points, 4 steps) to 16 s (1,200 k-points, 6 steps) on 4 vCPUs (Intel Xeon), summing to 34 s.", "r²SCAN relaxation, 2 runs: 22 s (4 atoms, 6,600 k-points, 9 steps) and 7.8 min (60 atoms, 80 k-points, 6 steps) on 16 vCPUs (Intel Xeon).", "r²SCAN single point with band energies (4 atoms, 1,440 k-points, bands at 1,002 k-points): 17 s on 4 vCPUs (Intel Xeon).", "The learned potential PET-MAD, relaxations of the shaken end members, with the choice of their supercell (60 atoms): 21 s on 4 vCPUs (Intel Xeon).", "icet and the learned potential PET-MAD, search for a special quasirandom structure, and its relaxation to start DFT from (60 atoms): 44 s on 4 vCPUs (AMD EPYC).", "Together these used 3.7 vCPU-hours.", "Of these, the runs added for a random alloy's supercell (methods run: r²SCAN, a learned potential) used 3.6 vCPU-hours.", "A calculation may also rest on runs that weren't added for it.", "Its runs, timed or not, include those on its pure end members."]}}